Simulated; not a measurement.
{"formula": "Ti2RhGa", "space_group": "P4/mmm", "property": "plasma frequency and Fermi velocity", "method": {"name": "r²SCAN", "program": "The DFT code and BoltzTraP2 26.3.1", "known_error": "In our tests on 28 metals, its plasma frequencies missed the measured ones by 13% in the median and were mostly too high, most of all in the magnets Fe and FeSn, at 1.7 and 2.6 times the measured."}, "notes": ["BoltzTraP2 interpolated the bands from 308 irreducible k-points. The sums over the Fermi surface are at 300 K, without spin–orbit coupling. The plasma frequency is Drude's, unscreened. All electrons are taken to have one mean free path λ, which isn't calculated. Correlations that make electrons heavier are left out.", "These are the figures of the magnetic order that is given, and can change much with that order.", "The remaining notes are on the crystal's structure and ground state.", "r²SCAN can give a metal moments that are too large, or that the real one lacks, and can choose the wrong order."], "caution": "The crystal's structure or ground state is in some doubt; see the notes after the results.", "values": {"plasma_frequency_eV": 4.9, "rms_fermi_velocity_1e5_m_per_s": 4.12, "resistivity_times_mean_free_path_1e-16_ohm_m2": 8.97, "lowest_plasma_frequency_eV": 4.79, "highest_plasma_frequency_eV": 4.95, "resistivity_times_mean_free_path_along_best_axis_1e-16_ohm_m2": 8.64, "resistivity_times_mean_free_path_along_worst_axis_1e-16_ohm_m2": 9.7, "spin_polarisation_of_current_percent": -7}, "structure": {"cell": {"a": 4.019, "c": 3.744}, "sites": [["Ti", "2e", 0, 0.5, 0.5], ["Rh", "1a", 0, 0, 0], ["Ga", "1c", 0.5, 0.5, 0]], "relaxed_in": "r²SCAN", "starting_structure": "a calculated one from the Alexandria database"}, "ground_state": {"method": "r²SCAN", "program": "dft", "energy_above_hull_meV_per_atom": 67, "magnetic_order": "ferromagnetic", "kind_of_order_is_decided_in_this_method": false}, "notes_on_the_results": {"notes": ["The plasma frequency is 4.95 eV in the ab plane and 4.79 along c, with a root mean square of 4.90.", "The resistivity times λ is 8.64 × 10⁻¹⁶ Ω m² in the ab plane and 9.70 along c, with a harmonic mean of 8.97.", "The mean plasma frequency is 3.35 eV for the majority spin and 3.58 eV for the minority spin, which add in squares. In these sums the two spins have 0.46 and 0.35 states per eV and atom, with root-mean-square velocities of 3.74 and 4.57 × 10⁵ m/s. With one relaxation time, the current's spin polarisation is 7%, in favour of the minority spin.", "The remaining notes are on the crystal's structure and ground state.", "The magnetic order is undecided, since the lowest states are too close to rank with confidence."]}, "run_times": {"this_property": ["r²SCAN single point with band energies, 3 runs (4 atoms, 3,456 k-points, spin-polarised): from 11 s (bands at 320 k-points) to 15 s (bands at 308 k-points) on 16 vCPUs (AMD EPYC), summing to 38 s.", "BoltzTraP2, band interpolation and Boltzmann transport, 2 runs (4 atoms, 12 bands): 9 s (125 irreducible k-points) and 9 s (308 irreducible k-points) on 4 vCPUs (AMD EPYC).", "Together these used 11 vCPU-minutes."]}}